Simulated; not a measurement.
{"formula": "Li3MnO2F2", "space_group": "Cmmm", "property": "band gap", "method": {"name": "HSE06, without phonons or spin–orbit coupling", "program": "dft", "known_error": "In our tests on 44 magnetic insulators of 3d metals, HSE06 missed the measured gap, mostly an edge of absorption, by 0.7 eV on average, and was usually too wide."}, "notes": ["Whether the gap is direct is judged in the zone of the magnetic cell, which is twice as large as the crystal's primitive cell and folds its bands.", "Excitations within a partly filled d shell can absorb light far below this gap.", "The remaining notes are on the crystal's structure and ground state.", "r²SCAN+U can choose the wrong magnetic order, or give one to a crystal that really has none."], "caution": "The crystal's structure or ground state is in some doubt; see the notes after the results.", "values": {"band_gap_eV": 4.76, "gap_type": "indirect", "least_direct_gap_eV": 4.8, "sizes_of_the_largest_moments_within_atomic_spheres_μB": {"Mn": 3.3}}, "structure": {"cell": {"a": 5.701, "b": 8.71, "c": 2.805}, "sites": [["Li", "2a", 0, 0, 0], ["Li", "4f", 0.25, 0.25, 0.5], ["Mn", "2b", 0.5, 0, 0], ["O", "4h", 0.272, 0, 0.5], ["F", "4i", 0, 0.2394, 0]], "relaxed_in": "r²SCAN+U (U = 1.7 eV on Mn)", "starting_structure": "a calculated one from the Materials Project"}, "ground_state": {"method": "r²SCAN+U", "program": "dft", "energy_above_hull_meV_per_atom": 34, "band_gap_eV": 3.17, "magnetic_order": "antiferromagnetic"}, "notes_on_the_results": {"notes": ["The remaining notes are on the crystal's structure and ground state.", "Learned potentials relaxed some other structures of this formula and put them higher, and DFT didn't calculate them, so one may still be lower."]}, "run_times": {"this_property": ["HSE06 single point with band energies (16 atoms, 48 k-points, bands at 6 k-points, spin-polarised): 12 s on 16 vCPUs (AMD EPYC)."]}}